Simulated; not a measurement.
{"series": "Ions by the loss of NMe2 from SiClₙ(NMe2)2, in the gas", "what_changes": "the number of Cl ligands, n", "about": "These values are gathered from the members' own records, and the series may have further members that aren't given here. A pair of members is compared in the methods that have both. The methods disagree on it if two put it in opposite orders, each by more than any stated margin, and it's otherwise too close to tell if one is within that margin. Signs are counted likewise. A percentage is null where the mean size is within the margin. Agreement between methods doesn't show that they're right.", "quantities": [{"quantity": "the threshold at 0 K of dissociative attachment, with the electron on what is lost, in eV", "methods_and_checks": ["A threshold is the least energy that an electron has to bring for the parts at rest, with no barrier or resonance calculated, and a negative one means that the step gives out energy. Single points in PySCF, in a triple-zeta basis with diffuse functions (quadruple zeta for CCSD(T)), on ωB97X-D3(BJ) structures, with a shared spin–orbit shift and, unless the value is vertical, zero-point energy. A member may never have been made. Each ion has the lowest form that any start reached. Other isomers weren't searched for, and may lie lower. Thresholds of attachment aren't checked against measurements."], "members": [{"member": "e⁻ + Si(NMe2)2 → Si(NMe2) + NMe2⁻", "ωB97M-V": 3.13, "PBE0-D3(BJ)": 2.98, "r²SCAN-D4": 2.86, "B2GP-PLYP-D3(BJ)": 3.06, "CCSD(T)": 3.07}, {"member": "e⁻ + SiCl(NMe2)2 → SiCl(NMe2) + NMe2⁻", "ωB97M-V": 1.32, "PBE0-D3(BJ)": 1.58, "r²SCAN-D4": 1.57, "B2GP-PLYP-D3(BJ)": 1.5, "CCSD(T)": 1.43}, {"member": "e⁻ + SiCl2(NMe2)2 → SiCl2(NMe2) + NMe2⁻", "ωB97M-V": 3.77, "PBE0-D3(BJ)": 3.56, "r²SCAN-D4": 3.39, "B2GP-PLYP-D3(BJ)": 3.71, "CCSD(T)": 3.76}], "agreement": {"margin": 0.05, "all methods": {"on_each_member's_sign": {"agree": 3, "disagree": 0}, "on_each_pair's_order": {"agree": 3, "disagree": 0}}, "PBE0-D3(BJ) against ωB97M-V": {"on_each_member's_sign": {"agree": 3, "disagree": 0}, "on_each_pair's_order": {"agree": 3, "disagree": 0}, "mean_difference": -0.0333, "mean_absolute_difference_as_percent_of_the_mean_size": 7.5, "mean_absolute_difference_in_changes_between_members_as_percent_of_their_mean_size": 19.2}, "r²SCAN-D4 against ωB97M-V": {"on_each_member's_sign": {"agree": 3, "disagree": 0}, "on_each_pair's_order": {"agree": 3, "disagree": 0}, "mean_difference": -0.133, "mean_absolute_difference_as_percent_of_the_mean_size": 10.9, "mean_absolute_difference_in_changes_between_members_as_percent_of_their_mean_size": 25.7}, "B2GP-PLYP-D3(BJ) against ωB97M-V": {"on_each_member's_sign": {"agree": 3, "disagree": 0}, "on_each_pair's_order": {"agree": 3, "disagree": 0}, "mean_difference": 0.0167, "mean_absolute_difference_as_percent_of_the_mean_size": 3.8, "mean_absolute_difference_in_changes_between_members_as_percent_of_their_mean_size": 10.2}, "CCSD(T) against ωB97M-V": {"on_each_member's_sign": {"agree": 3, "disagree": 0}, "on_each_pair's_order": {"agree": 3, "disagree": 0}, "mean_difference": 0.0133, "mean_absolute_difference_as_percent_of_the_mean_size": 2.2, "mean_absolute_difference_in_changes_between_members_as_percent_of_their_mean_size": 6.9}}}, {"quantity": "the threshold at 0 K of dissociative ionisation, in eV", "methods_and_checks": ["A threshold is the least energy that an electron has to bring for the parts at rest, with no barrier or resonance calculated, and a negative one means that the step gives out energy. Single points in PySCF, in a triple-zeta basis with diffuse functions (quadruple zeta for CCSD(T)), on ωB97X-D3(BJ) structures, with a shared spin–orbit shift and, unless the value is vertical, zero-point energy. A member may never have been made. Each ion has the lowest form that any start reached. Other isomers weren't searched for, and may lie lower. The check that follows covers only the members that are marked as within it. On 16 measured thresholds of dissociative ionisation (of halomethanes, three hydrides and three carbonyls), ωB97M-V is off by a mean of 0.25 eV (2.1%), which passes the limit of 3% that was set beforehand, as do its trends."], "members": [{"member": "e⁻ + Si(NMe2)2 → Si(NMe2)⁺ + NMe2 + 2 e⁻", "ωB97M-V": 9.83, "PBE0-D3(BJ)": 9.91, "r²SCAN-D4": 9.84, "B2GP-PLYP-D3(BJ)": 9.87, "CCSD(T)": 9.99}, {"member": "e⁻ + SiCl(NMe2)2 → SiCl(NMe2)⁺ + NMe2 + 2 e⁻", "ωB97M-V": 10.43, "PBE0-D3(BJ)": 10.42, "r²SCAN-D4": 10.28, "B2GP-PLYP-D3(BJ)": 10.43, "CCSD(T)": 10.55}, {"member": "e⁻ + SiCl2(NMe2)2 → SiCl2(NMe2)⁺ + NMe2 + 2 e⁻", "ωB97M-V": 10.8, "PBE0-D3(BJ)": 10.69, "r²SCAN-D4": 10.54, "B2GP-PLYP-D3(BJ)": 10.76, "CCSD(T)": 10.87}], "agreement": {"margin": 0.05, "all methods": {"on_each_member's_sign": {"agree": 3, "disagree": 0}, "on_each_pair's_order": {"agree": 3, "disagree": 0}}, "PBE0-D3(BJ) against ωB97M-V": {"on_each_member's_sign": {"agree": 3, "disagree": 0}, "on_each_pair's_order": {"agree": 3, "disagree": 0}, "mean_difference": -0.0133, "mean_absolute_difference_as_percent_of_the_mean_size": 0.6, "mean_absolute_difference_in_changes_between_members_as_percent_of_their_mean_size": 19.6}, "r²SCAN-D4 against ωB97M-V": {"on_each_member's_sign": {"agree": 3, "disagree": 0}, "on_each_pair's_order": {"agree": 3, "disagree": 0}, "mean_difference": -0.133, "mean_absolute_difference_as_percent_of_the_mean_size": 1.4, "mean_absolute_difference_in_changes_between_members_as_percent_of_their_mean_size": 27.8}, "B2GP-PLYP-D3(BJ) against ωB97M-V": {"on_each_member's_sign": {"agree": 3, "disagree": 0}, "on_each_pair's_order": {"agree": 3, "disagree": 0}, "mean_difference": 0.0, "mean_absolute_difference_as_percent_of_the_mean_size": 0.3, "mean_absolute_difference_in_changes_between_members_as_percent_of_their_mean_size": 8.2}, "CCSD(T) against ωB97M-V": {"on_each_member's_sign": {"agree": 3, "disagree": 0}, "on_each_pair's_order": {"agree": 3, "disagree": 0}, "mean_difference": 0.117, "mean_absolute_difference_as_percent_of_the_mean_size": 1.1, "mean_absolute_difference_in_changes_between_members_as_percent_of_their_mean_size": 9.3}}}, {"quantity": "the threshold at 0 K of dissociative attachment, with the electron on what remains, in eV", "methods_and_checks": ["A threshold is the least energy that an electron has to bring for the parts at rest, with no barrier or resonance calculated, and a negative one means that the step gives out energy. Single points in PySCF, in a triple-zeta basis with diffuse functions (quadruple zeta for CCSD(T)), on ωB97X-D3(BJ) structures, with a shared spin–orbit shift and, unless the value is vertical, zero-point energy. A member may never have been made. Each ion has the lowest form that any start reached. Other isomers weren't searched for, and may lie lower. Thresholds of attachment aren't checked against measurements."], "members": [{"member": "e⁻ + Si(NMe2)2 → Si(NMe2)⁻ + NMe2", "note": "The singlet of Si(NMe2)⁻ lies too close to its triplet to be sure of its spin.", "ωB97M-V": 3.54, "PBE0-D3(BJ)": 3.14, "r²SCAN-D4": 2.96, "B2GP-PLYP-D3(BJ)": 3.45, "CCSD(T)": 3.45}, {"member": "e⁻ + SiCl(NMe2)2 → SiCl(NMe2)⁻ + NMe2", "ωB97M-V": 1.66, "PBE0-D3(BJ)": 1.65, "r²SCAN-D4": 1.6, "B2GP-PLYP-D3(BJ)": 1.78, "CCSD(T)": 1.75}, {"member": "e⁻ + SiCl2(NMe2)2 → SiCl2(NMe2)⁻ + NMe2", "ωB97M-V": 1.85, "PBE0-D3(BJ)": 1.82, "r²SCAN-D4": 1.73, "B2GP-PLYP-D3(BJ)": 1.97, "CCSD(T)": 1.98}], "agreement": {"margin": 0.05, "all methods": {"on_each_member's_sign": {"agree": 3, "disagree": 0}, "on_each_pair's_order": {"agree": 3, "disagree": 0}}, "PBE0-D3(BJ) against ωB97M-V": {"on_each_member's_sign": {"agree": 3, "disagree": 0}, "on_each_pair's_order": {"agree": 3, "disagree": 0}, "mean_difference": -0.147, "mean_absolute_difference_as_percent_of_the_mean_size": 6.2, "mean_absolute_difference_in_changes_between_members_as_percent_of_their_mean_size": 20.7}, "r²SCAN-D4 against ωB97M-V": {"on_each_member's_sign": {"agree": 3, "disagree": 0}, "on_each_pair's_order": {"agree": 3, "disagree": 0}, "mean_difference": -0.253, "mean_absolute_difference_as_percent_of_the_mean_size": 10.8, "mean_absolute_difference_in_changes_between_members_as_percent_of_their_mean_size": 27.7}, "B2GP-PLYP-D3(BJ) against ωB97M-V": {"on_each_member's_sign": {"agree": 3, "disagree": 0}, "on_each_pair's_order": {"agree": 3, "disagree": 0}, "mean_difference": 0.05, "mean_absolute_difference_as_percent_of_the_mean_size": 4.7, "mean_absolute_difference_in_changes_between_members_as_percent_of_their_mean_size": 11.2}, "CCSD(T) against ωB97M-V": {"on_each_member's_sign": {"agree": 3, "disagree": 0}, "on_each_pair's_order": {"agree": 3, "disagree": 0}, "mean_difference": 0.0433, "mean_absolute_difference_as_percent_of_the_mean_size": 4.4, "mean_absolute_difference_in_changes_between_members_as_percent_of_their_mean_size": 11.7}}}]}